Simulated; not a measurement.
{"formula": "BaMnSn2F8", "space_group": "P-1", "property": "Mössbauer parameters", "of": {"nucleus": "119Sn"}, "method": {"name": "r²SCAN+rVV10", "program": "dft", "known_error": "In our tests its isomer shifts missed 27 measured ones by 0.12 mm/s on average, and its splittings were typically a quarter off, and too large for tin(II)."}, "notes": ["The parameters are for atoms at rest. Velocities are for the γ ray of 23.87 keV. They are calculated without the U, on the structure and in the magnetic order that r²SCAN+U+rVV10 gave. The splitting has the sign of eQVzz, for the excited level's tabulated quadrupole moment Q of −132 mb (Stone, IAEA, INDC(NDS)-0833, 2021).", "The hyperfine field rests on the calculated magnetic order, leaves out its orbital and dipolar parts, and isn't given as a value. At Sb in Pd₂MnSb it was 15% too large (Phys. Rev. C 13, OSTI 7362589).", "The isomer shift is against CaSnO₃ or SnO₂, from the density at the nucleus by a straight line that is fitted to the measured shifts of 27 sites. How well it ranks similar crystals hasn't been tested.", "Spin–orbit coupling is left out, which can move the gradients at and beside Sn. In our tests it moved some heavy elements' by next to nothing, and Bi's in Bi₂Se₃ by over half.", "The gradients are those of the magnetic state, whose order, uneven filling of the orbitals or slight distortion can give a site a gradient or an asymmetry that the structure's symmetry forbids.", "The remaining notes are on the crystal's structure and ground state.", "In our tests on five chlorides and bromides, the gap in r²SCAN with a U was up to 1.5 eV too narrow. We have tested no fluoride, whose gap may be several eV too narrow.", "r²SCAN+U+rVV10 can choose the wrong magnetic order, or give one to a crystal that really has none."], "caution": "The crystal's structure or ground state is in some doubt; see the notes after the results.", "values": {"sites": {"Sn": {"isomer_shift_mm_per_s": 3.81, "quadrupole_splitting_mm_per_s": 1.57, "Vzz_1e21_V_per_m2": -18.9, "asymmetry": 0.08, "Vzz_axis": "at 38° to its shortest bond (to F)", "contact_hyperfine_field_T": null}}}, "structure": {"cell": {"a": 4.481, "b": 5.955, "c": 7.242, "alpha": 91.13, "beta": 105.02, "gamma": 87.89}, "sites": [["Ba", "1a", 0, 0, 0], ["Mn", "1b", 0, 0, 0.5], ["Sn", "2i", 0.388, 0.4416, 0.7176], ["F", "2i", 0.0446, 0.7141, 0.2899], ["F", "2i", -0.0284, 0.7516, 0.6881], ["F", "2i", 0.4418, 0.0695, 0.6757], ["F", "2i", 0.5085, 0.7145, 0.0038]], "relaxed_in": "r²SCAN+U+rVV10 (U = 1.7 eV on Mn)", "starting_structure": "a calculated one from the Alexandria database"}, "ground_state": {"method": "r²SCAN+U+rVV10", "program": "dft", "energy_above_hull_meV_per_atom": 76, "magnetic_order": "antiferromagnetic"}, "notes_on_the_results": {"notes": ["At Sn the calculation gives a contact hyperfine field of size 0.5 T.", "By Löwdin's projections, Sn's valence shell holds 1.76 s and 1.10 p electrons, of which the p orbital along the axis of Vzz holds 0.47 electrons, and the two across it 0.31 each on average. These counts move charge from anions to cations, so they compare only between sites with like neighbours, and to about 0.03 electron. In our tests an imbalance of under 0.2 electron followed the gradient poorly. In a few test crystals an s electron was worth about +3.6 mm/s of shift, and a p electron −0.4.", "The remaining notes are on the crystal's structure and ground state.", "The crystal's relaxation moved far from the starting structure."]}, "run_times": {"this_property": ["r²SCAN+rVV10 single point, 2 runs (24 atoms, spin-polarised): 11 s (36 k-points) and 27 s (120 k-points) on 16 vCPUs (AMD EPYC).", "r²SCAN+rVV10 single point with electric field gradients (24 atoms, 120 k-points, spin-polarised): 48 s on 16 vCPUs (AMD EPYC).", "r²SCAN+rVV10 single point (24 atoms, 120 k-points, spin-polarised): 57 s on 16 vCPUs (AMD EPYC).", "Together these used 38 vCPU-minutes."]}}